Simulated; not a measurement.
{"formula": "Ba2TaO4", "space_group": "I4/mmm", "property": "electron–phonon coupling and superconductivity", "method": {"name": "Harmonic phonons and their coupling to the electrons by linear response in r²SCAN, without spin–orbit coupling, and then the isotropic Eliashberg equations, with an assumed μ* of 0.13, the conventional value (arXiv:cond-mat/9604124), which we take at the phonons' root mean square energy", "program": "dft", "known_error": "In our tests on 39 superconductors it gave 0.3 to 5.5 times the measured transition temperature, and typically 1.3 times, on 20 its λ was typically 1.5 times the value inferred from experiment, and a few metals that hardly superconduct, or don't, got transitions of up to 12 K."}, "notes": ["The mesh of phonons stands for a supercell 12 Å wide. The electrons' smearing of 0.4 eV, with which the phonons were calculated, can hide a weak charge-density wave. For the sums over the Fermi surface, the phonons and their coupling were interpolated onto a much denser mesh.", "Spin–orbit coupling is left out, which may matter with Ta.", "A transition temperature of zero means that none was found down to 0.1 K.", "Our own script gets the gap at 0 K, which is Δ and not 2Δ, from the isotropic transition by Mitrović's fit, the coherence length from that gap, and the penetration depth from λ and the plasma energy, as means over directions for a crystal without defects."], "caution": "Some of these results are doubtful; see the notes after them.", "structure": {"cell": {"a": 4.086, "c": 13.428}, "sites": [["Ba", "4e", 0, 0, 0.3507], ["Ta", "2a", 0, 0, 0], ["O", "4c", 0, 0.5, 0], ["O", "4e", 0, 0, 0.1507]], "relaxed_in": "r²SCAN", "starting_structure": "a calculated one from the Alexandria database"}, "values": {"electron_phonon_coupling_lambda": 0.37, "lambda_by_the_element_that_moves": {"Ba": 0.12, "Ta": 0.04, "O": 0.2}, "three_lowest_branches_share_of_lambda_percent": 13, "most_strongly_coupled_share_of_the_zone_that_gives_half_of_lambda_percent": 35, "superconducting_temperature_K": 0.2, "superconducting_temperature_at_other_mu_star_K": {"0.10": 0.56, "0.16": 0}, "superconducting_temperature_anisotropic_K": 0.26, "superconducting_temperature_by_mcmillans_formula_K": 0.25, "superconducting_temperature_by_allen_and_dynes_formula_K": 0.25, "superconducting_gap_meV": 0.03, "london_penetration_depth_nm": 68, "coherence_length_nm": 2600, "sommerfeld_coefficient_with_phonon_enhancement_mJ_per_K2_per_mol_of_formula_units": 6.3, "states_of_both_spins_at_fermi_level_per_eV_per_atom": 0.28, "plasma_energy_eV": 3.4, "root_mean_square_fermi_speed_1e6_m_per_s": 0.5, "coupling_weighted_logarithmic_mean_phonon_energy_meV": 24, "coupling_weighted_root_mean_square_phonon_energy_meV": 36, "lambda_times_mean_square_phonon_energy_meV2": 470, "phonon_energy_below_which_half_of_lambda_lies_meV": 28, "highest_phonon_energy_meV": 83}, "ground_state": {"method": "r²SCAN", "program": "dft", "energy_above_hull_meV_per_atom": 37, "magnetic_order": "none"}, "notes_on_the_results": {"notes": ["The anisotropic transition temperature is from equations that let the gap vary over the Fermi surface, and follow the density of states away from the Fermi level. At a quarter of that temperature, the middle 90% of the states at the Fermi level have gaps of 0.027 to 0.057 meV, a spread of 84% of their mean. With a transition under 1 K, that spread is unsure, and isn't among the values.", "With an eighth of the points on the mesh for the Fermi surface, λ comes out within 1%, and the transition within 0.1 K. The full mesh's density of states is within 3% of the converged one. The phonons' own mesh wasn't refined. At q = (0.5, 0, 0.5) in the reciprocal axes of the cell that is given, where a distortion would double the primitive cell, the phonons are merely interpolated, so an instability there could be missed."]}, "run_times": {"this_property": ["r²SCAN single point, 2 runs (7 atoms): 6 s (100 k-points) and 15 s (800 k-points) on 4 vCPUs (AMD EPYC).", "r²SCAN relaxation (7 atoms, 400 k-points, 3 steps): 13 s on 4 vCPUs (AMD EPYC).", "r²SCAN DFPT electron–phonon coupling with its ground state, Boltzmann resistivity and Eliashberg equations (7 atoms, 432 k-points, 16-point q-mesh, 8,192-point fine k- and q-mesh): 35 min on 60 vCPUs (Intel Xeon).", "Together these used 35 vCPU-hours."]}}